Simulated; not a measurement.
{"formula": "MgZr2Ir3", "space_group": "P4/mmm", "property": "relaxed structure and formation energy", "method": {"name": "r²SCAN", "program": "our DFT code", "known_error": "On alloys and other crystals with few anions or none in our tests, it missed measured formation enthalpies by 0.05 eV per atom and volumes by 1.5% on average. Its competing phases and elements may have used any of our builds. Put on one zero, their energies agreed within 0.13 meV per atom in nine of ten, but about one magnetic run in fifty ended in another state."}, "notes": ["DFT took every step of the relaxation. No distortion of lower symmetry was looked for, except any that an order of spins or orbitals brings, so the crystal may be unstable against one.", "The values with spin–orbit coupling rest on a further run, with no atom moved. All the others leave it out. In our tests on six compounds, our DFT code and VASP differed by 0.01 eV per atom on average in the coupling's effect on the formation energy.", "The hull is built from a list of measured and predicted phases of these elements, in the same method. Most of those were relaxed by a learned potential and then loosely by DFT, which in a few left the potential's cell as it was.", "In our tests the cohesive energies of 22 transition metals missed by 0.4 eV per atom on average, and a compound carries its elements' errors in proportion.", "The states at the Fermi level are averaged over about 0.1 eV.", "A label such as Ir1 counts that element's sites, in the structure's order.", "The formation energy is relative to hcp Mg, ω-Zr (lower in r²SCAN than its usual form) and fcc Ir.", "Our list of phases has no other structure of this formula, so none was compared."], "caution": "Some of these results are doubtful; see the notes after them.", "values": {"formation_energy_eV_per_atom": -0.799, "energy_above_hull_meV_per_atom": 84, "cohesive_energy_eV_per_atom": 6.54, "band_gap_eV": 0.0, "states_at_fermi_level_per_eV_per_atom": 0.52, "unenhanced_sommerfeld_coefficient_mJ_per_K2_per_mol_of_atoms": 1.22, "density_g_per_cm3": 12.81, "volume_Å3_per_atom": 16.92, "magnetic_order": "none", "formation_energy_with_spin_orbit_eV_per_atom": -0.782, "band_gap_with_spin_orbit_eV": 0.0, "states_at_fermi_level_with_spin_orbit_per_eV_per_atom": 0.52, "dimensions_of_bonding": 3, "is_polar": false, "nearest_neighbours_Å": {"Zr–Ir": 2.76, "Mg–Ir": 2.78}, "neighbours": {"Mg": "8 Ir at 2.78 Å and 4 Mg at 3.16 Å", "Zr": "8 Ir (4 at 2.76 and 4 at 2.88 Å), 5 Zr (4 at 3.16 and 1 at 3.63 Å) and 1 Mg at 3.27 Å", "Ir1": "8 Zr at 2.88 Å and 4 Ir at 3.16 Å", "Ir2": "4 Zr at 2.76 Å, 4 Mg at 2.78 Å and 4 Ir at 3.16 Å"}, "lowest_mixture_of_other_formulas": [{"formula": "MgZrIr2", "space_group": "Fm-3m", "share_of_atoms": 0.667, "formation_energy_eV_per_atom": -0.839, "structure_is_from": "the Materials Project"}, {"formula": "ZrIr", "space_group": "Cmcm", "share_of_atoms": 0.333, "formation_energy_eV_per_atom": -0.972, "structure_is_from": "the Materials Project"}], "energy_above_that_mixture_meV_per_atom": 84, "lower_form_from_a_second_start": {"space_group": "P4/mmm", "cell": {"a": 3.32, "c": 9.254}, "sites": [["Mg", "1a", 0, 0, 0], ["Zr", "2g", 0, 0, 0.3228], ["Ir", "1d", 0.5, 0.5, 0.5], ["Ir", "2h", 0.5, 0.5, 0.166]]}}, "structure": {"cell": {"a": 3.16, "c": 10.171}, "sites": [["Mg", "1a", 0, 0, 0], ["Zr", "2g", 0, 0, 0.3216], ["Ir", "1d", 0.5, 0.5, 0.5], ["Ir", "2h", 0.5, 0.5, 0.162]], "relaxed_in": "r²SCAN", "before_relaxation": {"source": "a guess, made by putting other elements into a known structure and scaling its cell", "space_group": "P4/mmm", "cell": {"a": 3.131, "c": 10.653}, "sites": [["Mg", "1a", 0, 0, 0], ["Zr", "2g", 0, 0, 0.3298], ["Ir", "1d", 0.5, 0.5, 0.5], ["Ir", "2h", 0.5, 0.5, 0.1793]]}}, "notes_on_the_results": {"notes": ["Started from a learned potential's guess instead, DFT relaxes the crystal into another form, with space group P4/mmm and 17.00 Å³ per atom, which is 22 meV per atom lower, and which the energy above the hull doesn't count.", "Neighbours in that form: Mg has 8 Ir at 2.81 Å, 2 Zr at 2.99 Å and 4 Mg at 3.32 Å. Zr has 8 Ir (4 at 2.76 and 4 at 2.86 Å), 1 Mg at 2.99 Å and 5 Zr (1 at 3.28 and 4 at 3.32 Å). Ir1 has 8 Zr at 2.86 Å and 6 Ir (2 at 3.09 and 4 at 3.32 Å). Ir2 has 4 Zr at 2.76 Å, 4 Mg at 2.81 Å and 2 Ir at 3.07 and 3.09 Å.", "The other values and the later notes are of the crystal, and not of that form.", "No lower state came from starting with parallel or opposed spins."]}, "run_times": {"relaxation_and_ground_state": ["The learned potential PET-MAD, first guess at the structure, which DFT may not use (6 atoms): 14 s on 4 vCPUs (AMD EPYC).", "Our DFT code, r²SCAN single point, 26 runs: from 6 s (6 atoms, 324 k-points, light settings) to 35 s (12 atoms, 200 k-points, spin-polarised, light settings) on 4 vCPUs (AMD EPYC), summing to 5.6 min.", "Our DFT code, r²SCAN relaxation, 3 runs (6 atoms, 5 steps): from 11 s (144 k-points) to 14 s (384 k-points) on 4 vCPUs (AMD EPYC), summing to 37 s.", "Our DFT code, r²SCAN single point with band energies (6 atoms, 486 k-points, bands at 207 k-points): 17 s on 4 vCPUs (AMD EPYC).", "Our DFT code, r²SCAN single point with density of states (6 atoms, 243 k-points, 1,944-point k-mesh for the density of states): 11 s on 4 vCPUs (AMD EPYC).", "Our DFT code, r²SCAN+SOC single point with density of states (6 atoms, 243 k-points, 1,944-point k-mesh for the density of states): 16 s on 16 vCPUs (AMD EPYC).", "Together these used 32 vCPU-minutes."]}}